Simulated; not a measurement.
{"formula": "Ba2CeMoO6", "space_group": "I4/m", "property": "Bader charges", "method": {"name": "r²SCAN+U (U = 1 eV on Ce and 2.7 eV on Mo), with Bader's analysis of the density", "program": "our DFT code", "known_error": "In our tests on over 100 crystals, our DFT code's and VASP's mean charges of an element differed by 0.01 e in the median, and by about 0.3 e at most, in perchlorates, where our DFT code's match a calculation with all the electrons."}, "notes": ["A Bader charge is not an oxidation state: in a salt it's usually smaller, and in an alloy it also counts how the atoms share the space.", "Our own script averages the atoms' charges, and gives any maximum of the density on a bond between two like atoms of a non-metal or metalloid to those atoms.", "The remaining notes are on the crystal's structure and ground state.", "The gap in r²SCAN+U may be too narrow, but a U on Mo or W can also open a gap in a crystal that is really a metal.", "r²SCAN+U can choose the wrong magnetic order, or give one to a crystal that really has none."], "structure": {"cell": {"a": 5.975, "c": 8.633}, "sites": [["Ba", "4d", 0, 0.5, 0.25], ["Ce", "2a", 0, 0, 0], ["Mo", "2b", 0, 0, 0.5], ["O", "4e", 0, 0, 0.2561], ["O", "8h", 0.2298, 0.2988, 0]], "relaxed_in": "r²SCAN+U (U = 1 eV on Ce and 2.7 eV on Mo)", "starting_structure": "a calculated one, made by putting other elements into a structure from the Materials Project or the Crystallography Open Database and relaxing it with the learned potential PET-OMat"}, "values": {"mean_charges_e": {"Ba": 1.58, "Ce": 2.31, "Mo": 2.37, "O": -1.31}, "mean_basin_volumes_Å3": {"Ba": 23.1, "Ce": 15.0, "Mo": 10.4, "O": 13.8}}, "ground_state": {"method": "r²SCAN+U", "program": "our DFT code", "energy_above_hull_meV_per_atom": 8, "magnetic_order": "antiferromagnetic"}, "notes_on_the_results": {"notes": ["The remaining notes are on the crystal's structure and ground state.", "The crystal's relaxation began in space group P-1 with 10 atoms in the primitive cell, and ended within 0.03 Å of the higher symmetry of space group I4/m."]}, "run_times": {"this_property": ["Our DFT code, r²SCAN+U single point with Bader charges (20 atoms, 126 k-points, spin-polarised): 83 s on 16 vCPUs (Intel Xeon)."]}}